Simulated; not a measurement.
{"formula": "AlN", "space_group": "P6_3mc", "property": "the gap in a hybrid whose exact exchange follows the crystal's screening at every distance", "method": {"name": "a range-separated dielectric-dependent hybrid, starting from the crystal as relaxed in r²SCAN", "program": "dft", "run_in": "DD-RSH-CAM", "in_general": "DD-RSH-CAM (Chen et al., 2018, Phys. Rev. Materials 2, 073803) has full exact exchange at short range, and at long range a share 1/ε∞, by r²SCAN. Elements beyond Ni bring spin–orbit coupling, except beside some lanthanides. Zero-point motion is omitted. On 37 semiconductors without O or Cu, at measured cells, its mean error was 0.16 eV, and plain HSE06's 0.22. Many oxides' gaps are 0.5 to 1 eV too wide. The DFT code gives the permittivity, the screening and the levels. Our own scripts fit the range, and find the band edges, taking levels between the k-mesh's points from a like hybrid of shorter range."}, "notes": ["The DFT code calculated the crystal as relaxed in r²SCAN, with no atom moved, and made its orbitals self-consistent in the dielectric-dependent hybrid DD-RSH-CAM. Here its share of exact exchange falls from 100% at short range to 23.8% at long range, and the rest is PBE's. The share is half way down when two electrons are 0.35 Å apart."], "structure": {"cell": {"a": 3.107, "c": 4.978}, "sites": [["Al", "2b", "1/3", "2/3", 0], ["N", "2b", "1/3", "2/3", 0.3816]], "relaxed_in": "r²SCAN", "starting_structure": "a measured one from the Crystallography Open Database"}, "values": {"band_gap_by_DD-RSH-CAM_in_eV": 6.47, "excess_of_the_least_direct_gap_over_the_band_gap_by_DD-RSH-CAM_in_eV": 0, "electronic_permittivity_by_r²SCAN": 4.2, "inverse_range_of_the_screening_in_Å⁻¹": 1.38}, "notes_on_the_results": {"notes": ["The share at long range is the inverse of the electronic permittivity, which by perturbation theory in r²SCAN is 4.20, the mean of the principal values 4.14, 4.14 and 4.33.", "The inverse range, μ = 1.38 Å⁻¹, is fitted to the screening, as calculated at 158 wavevectors in the random-phase approximation on r²SCAN's bands.", "Band gap in DD-RSH-CAM, without spin–orbit coupling: 6.47 eV, direct, at Γ."]}, "run_times": {"this_calculation": ["r²SCAN DFPT permittivity and Born charges with their ground state (4 atoms, 320 k-points, 384-point k-mesh for the field's response in a reduced basis): 17 s on 4 vCPUs (Intel Xeon).", "RPA@r²SCAN dielectric matrix at one q-point with its ground state (4 atoms, 18 k-points, 374 empty bands, 150 eV screening cutoff): 4 s on 4 vCPUs (Intel Xeon).", "DD-RSH-CAM single point (4 atoms, 144 k-points): 4 s on 16 vCPUs (Intel Xeon).", "Together these used 2.5 vCPU-minutes."]}}